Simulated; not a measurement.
{"formula": "Sc3Ge2", "space_group": "P4/mbm", "property": "magnetic ground state among collinear orders", "method": {"name": "r²SCAN", "program": "dft", "known_error": "On metals with no moment on V to Ni or in an f shell in our tests, it told rightly whether a magnet has a net moment or is an antiferromagnet in 4 of 7, gave moments to 7 of 18 that have no magnetic order, and made weak magnets' moments several times too large. Its competing phases and elements may have used one too. Put on one zero, their energies agreed within 0.13 meV per atom in nine of ten, but about one magnetic run in fifty ended in another state."}, "structure": {"cell": {"a": 7.094, "c": 3.977}, "sites": [["Sc", "2a", 0, 0, 0], ["Sc", "4h", 0.1717, 0.6717, 0.5], ["Ge", "4g", 0.3705, 0.8705, 0]], "relaxed_in": "r²SCAN", "starting_structure": "a calculated one from the Alexandria database"}, "values": {"magnetic_order": "none", "kind_of_order_is_decided_in_this_method": true, "net_moment_μB_per_formula_unit": 0.0}, "ground_state": {"method": "r²SCAN", "program": "dft", "energy_above_hull_meV_per_atom": 84}, "notes_on_the_results": {"notes": ["No lower state came from starting with parallel or opposed spins. The first, coarse run had moments, which died in the relaxation."]}}